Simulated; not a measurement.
{"formula": "LuVO4", "space_group": "I4_1/amd", "property": "the electronic and static permittivities, Born charges and optical vibrations at Γ", "method": {"name": "the dielectric response, starting from the crystal as relaxed in r²SCAN0", "program": "our DFT code", "run_in": "r²SCAN0", "as_run": ["Our DFT code calculated the response to a field and the vibrations at Γ by perturbation theory in r²SCAN0, for the relaxed crystal. The force constants come from a coarser k-mesh than usual, and are corrected by the change that r²SCAN shows between the two."], "by_quantity": ["birefringence: r²SCAN0, of the electrons alone, at long wavelengths; in size", "refractive index: r²SCAN0, of the electrons alone, at long wavelengths"], "in_general": "Perturbation theory gives the electronic permittivity and, except in most magnets, the Born charges. Where it can't take the ground state's functional, another stands in. Harmonic vibrations give the ions' part. Against measurements, r²SCAN's electronic permittivity was typically 5% off (HSE06's 2%), at worst 31% high or 66% low, and the top frequency 3%. Across 120 crystals, r²SCAN's static permittivity was typically 4% off below 20, and 21% above. Our DFT code gives the electrons' response and force constants. A repeat uses VASP. Our own scripts take slopes where runs give only forces or Berry phases, impose symmetry and sum rules, find the modes, and apply Gonze and Lee's formulas."}, "notes": ["Our DFT code calculated the response to a field and the vibrations at Γ by perturbation theory in r²SCAN0, for the relaxed crystal. The force constants come from a coarser k-mesh than usual, and are corrected by the change that r²SCAN shows between the two."], "values": {"electronic_permittivity": 3.72, "static_permittivity": 10.9, "refractive_index": 1.929, "birefringence": 0.158, "lowest_optical_vibration_at_Γ_in_cm⁻¹": 103, "highest_vibration_at_Γ_without_the_longitudinal_shift_in_cm⁻¹": 970, "highest_vibration_at_Γ_with_the_longitudinal_shift_in_cm⁻¹": 1019}, "structure": {"origin_choice": 2, "cell": {"a": 6.99, "c": 6.19}, "sites": [["Lu", "4a", 0, 0.75, 0.125], ["V", "4b", 0, 0.25, 0.375], ["O", "16h", 0, 0.0644, 0.2007]], "relaxed_in": "r²SCAN0", "starting_structure": "a measured one from the Crystallography Open Database"}, "notes_on_the_results": {"notes": ["Electronic permittivity ε∞, with the ions held: 3.52 in the plane of a and b and 4.13 along c, with a mean of 3.72. Well below the gap and above the vibrations, the mean gives a refractive index of 1.929, and the birefringence is 0.158, with the higher index for a field along c.", "Born charges in e, as means over directions: Lu +4.27, V +4.09 (principal values +3.64, +3.64 and +4.99), O −2.09 (principal values −3.94, −1.48 and −0.85).", "Static permittivity, with the ions free and the cell held: 8.83 in the plane of a and b and 15.2 along c, with a mean of 10.9. Of the 7.22 that the ions add to the mean, 3.08 comes from the vibration at 197 cm⁻¹ (kinetic energy 50% O, 37% Lu and 12% V), 2.14 from that at 186 cm⁻¹ (35% O, 34% Lu and 31% V) and 0.98 from that at 823 cm⁻¹ (67% O and 33% V). The polar vibrations' mean frequency, weighted by what each adds and taken over inverse squares, is 220 cm⁻¹.", "Optical vibrations at Γ, without the longitudinal shift, run from 103 to 970 cm⁻¹, and number 33. The lowest one's kinetic energy is 100% O, and the highest one's 100% O. With the field that a long polar wave brings, the highest frequency in any direction is 1019 cm⁻¹, and that vibration's kinetic energy is 66% O and 34% V."]}, "run_times": {"this_calculation": ["Our DFT code, r²SCAN0 DFPT Γ-point phonons with their ground state (12 atoms, 32 k-points): 16 min on 16 vCPUs (Intel Xeon).", "Our DFT code, r²SCAN DFPT Γ-point phonons with their ground state (12 atoms, 32 k-points): 30 s on 4 vCPUs (AMD EPYC).", "Our DFT code, r²SCAN DFPT Γ-point phonons with their ground state (12 atoms, 4×4×4 k-mesh): 9 s on 16 vCPUs (AMD EPYC).", "Our DFT code, r²SCAN0 single point (12 atoms, 3×3×3 k-mesh): 19 s on 16 vCPUs (Intel Xeon).", "Our DFT code, r²SCAN0 DFPT permittivity and Born charges with their ground state (12 atoms, 3×3×3 k-mesh): 2.6 min on 16 vCPUs (Intel Xeon).", "Together these used 5.2 vCPU-hours."]}}